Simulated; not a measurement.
{"fragment": "cyclo[CCHCHCHCHCH]", "formula": "C6H5", "covered_by": "Si*, 24 in the cell, or 17.7 a nm²", "face": "Mo₃Si(110)", "about": "Part of a network of reactions for the thermal atomic layer deposition of Mo3Si on itself. The slab was cut from the crystal at rev-vdW-DF2's lattice (a = 4.891 Å), and is 6.7 Å thick, with its lowest 44% of atoms held and Si outermost. In rev-vdW-DF2 it had the lowest surface energy of 15 endings of 5 low-index faces that aren't polar, each in its smallest cell, at chemical potentials midway between those of the film's equilibria with its two neighbouring solids. In rev-vdW-DF2's tests of this slab with Cl, CO and an adatom, a finer k-mesh than the energies' moved an energy of adsorption by up to 0.008 eV (0.5%), a wider cell (where the site was the same) by 0.005 eV (0.3%), and more held layers by 0.05 eV (3.1%), where the percentages are of those energies' mean size.", "method": "Plane-wave PAW DFT in our DFT code. rev-vdW-DF2 made the structures and vibrations, from starts that learned potentials proposed, and r²SCAN+rVV10, optB88-vdW and RPBE are single points on those structures. optB88-vdW is close kin to rev-vdW-DF2, so their agreement shows little. RPBE has no dispersion, so it binds large fragments too weakly, to the slab and to each other. A star marks what is adsorbed. Energies are electronic, with no zero-point energy unless they say so. PET-MAD ran with D3 dispersion. The slab is Mo48Si24, with its lowest 32 atoms held, in a cell of 1.35 nm² by 27.5 Å, with a dipole correction. Its k-mesh is 2×2 shifted for structures and 3×3 shifted for energies, which are extrapolated from a Gaussian smearing of 0.2 eV. Each energy had a search for lower electronic states. rev-vdW-DF2's also tested for a magnet, and the other methods have spin only where it found one. In a bond or a structure the slab's atoms are marked (s) and the layer's (l), and z is from the slab's highest atom under the layer alone. Atoms count as bonded within 1.22 times the sum of their covalent radii plus 0.1 Å, and hollows of different stacking aren't told apart. Wavenumbers are with the slab held still, so by the reduced mass the stretch of a bond to one of its atoms is too low, by up to about half where that atom is much the lighter. The layer is held still too, so the stretch of a heavy atom's bond to one of its light atoms can be several times too low. The layer serves as the surface. Its atoms stay near their places in the lowest arrangement found in which all touch the slab, and none of the slab's moves by over about 1.8 Å. Each energy is taken against that layer alone. Whatever the equation names is added to the whole layer. Whether such a layer would form, or last at a process's temperature, isn't tested here.", "the_layer_alone_in_rev-vdW-DF2": {"copies_by_their_bonds": {"Si to 1 Si": 7, "Si to 3 Mo and 2 Si": 5, "Si to 2 Mo and 2 Si": 4, "Si to 1 Mo": 3, "Si to 2 Mo and 1 Si": 2, "Si to 3 Mo and 1 Si": 2, "Si to 3 Mo and 3 Si": 1}, "contacts_of_bonding_length_between_copies": {"Si–Si": 40}}, "known_errors": ["Against 9 binding energies of H, O and small molecules on Ru, Rh and Ir, derived from measurements, the mean absolute error was 0.33 eV (29% of the mean size) in rev-vdW-DF2, 0.49 (43%) in r²SCAN+rVV10, 0.33 (29%) in optB88-vdW and 0.29 (25%) in RPBE. In rev-vdW-DF2, all of them were too strong. RPBE's error is mostly that of NH₃ and two alkanes, which it binds too weakly or not at all. In rev-vdW-DF2, 7 differences between them of over 0.2 eV (0.61 on average) were 25% off, and 100% had the right sign. So rev-vdW-DF2 missed our pass mark (0.2 eV and 25%, with differences under 50% off and 85% right in sign). Trends between faces are barely tested. No measured case had a halogen, a precursor or a large ligand, or was on Mo or a compound.", "That check is of clean faces. Among spectators only two values were checked, water's binding among O on Ru and CO's barrier to burning among O on Rh (with 0.44 of a layer, against the measured 0.5), and the mean absolute error was 0.18 eV (20% of the mean size) in rev-vdW-DF2, 0.33 (37%) in r²SCAN+rVV10, 0.18 (21%) in optB88-vdW and 0.27 (30%) in RPBE. These are too few for a pass.", "A lower arrangement may exist. A fragment that is no step's reactant has seldom had such a start.", "Of 161 random states and tops on covered faces, a search twice as long from another seed found one lower by over 0.1 eV for 29 (18%), by 1.12 eV at most, and only a higher one for 25. It found one for 1 of the 2 that had none.", "In 14 random cases with no spin in the narrower cells, VASP's r²SCAN+rVV10 gave the saddles' heights over their two ends within 0.008 eV of this program's on average (1.0% of their mean size), and 0.04 eV at worst."], "search": "The learned potential PET-MAD relaxed 112 starts, and then 96 changes to the lowest. Another learned potential relaxed the lowest again, with more starts. DFT relaxed 5 of the proposed structures.", "reaction": "6 CH4(g) → cyclo[CCHCHCHCHCH]* + 9.5 H2(g)", "its_energy_eV": {"covered": {"rev-vdW-DF2": 5.99, "r²SCAN+rVV10": 6.74, "optB88-vdW": 5.9, "RPBE": 7.23, "range": "1.33 eV, 21% of their mean size (0.84 eV without RPBE)", "signs": "agree"}, "clean": {"rev-vdW-DF2": 6.13, "r²SCAN+rVV10": 7.03, "optB88-vdW": 6.07, "RPBE": 7.94}}, "rise_from_the_clean_face_eV": {"rev-vdW-DF2": -0.13, "r²SCAN+rVV10": -0.29, "optB88-vdW": -0.17, "RPBE": -0.71, "range": "0.58 eV, 178% of their mean size (0.16 eV without RPBE)", "signs": "agree"}, "in_rev-vdW-DF2": {"bonded": "C to 1 Si", "bonded_on_the_clean_face": "C to 1 Mo and 1 Si; C to 1 Mo (×2)", "bonds_to_the_slab_Å": {"C1–Si(l)": [1.87]}, "own_bonds_Å": {"C1–C2": 1.41, "C2–C4": 1.39, "C4–C6": 1.4, "C6–C8": 1.4, "C1–C10": 1.41, "C8–C10": 1.4}, "bader_charge_e": -0.66, "bader_charges_e": {"C1": -0.7, "C2": -0.02, "C4": -0.01, "C6": -0.01, "C8": -0.01, "C10": -0.02}, "work_function_eV": {"the_layer_alone": 4.65, "with_it": 4.2}, "structure_Å": "C1 0.00 0.00 4.39; C2 0.64 0.99 5.16; H3 1.67 1.27 4.94; C4 -0.05 1.62 6.20; H5 0.46 2.40 6.79; C6 -1.37 1.29 6.47; H7 -1.91 1.80 7.27; C8 -2.01 0.30 5.72; H9 -3.05 0.04 5.93; C10 -1.33 -0.35 4.69; H11 -1.84 -1.12 4.11; Si(l) 0.86 -0.73 2.90"}, "doubts": ["Some of these results are doubtful; see the notes after them."], "notes_on_the_results": {"doubts": ["cyclo[CCHCHCHCHCH]* moves distant atoms of the slab or the layer by up to 0.59 Å, so its energy may include a change of the face itself."]}, "run_times": ["a search for a fragment's layers with the learned potential PET-MAD (104 atoms): 2,033 s on 16 vCPUs (AMD EPYC).", "anneals by molecular dynamics, and relaxations with a learned potential, and not DFT (96 atoms): 96 s on one shared H100.", "relaxations with a learned potential, and not DFT, 2 runs (96 to 107 atoms): 3 to 17 s each on one shared H100.", "rev-vdW-DF2 relaxation of a slab in our DFT code, 10 runs (96 to 107 atoms): 106 to 683 s each on 16 vCPUs (AMD EPYC, Intel Xeon).", "rev-vdW-DF2 single point on a slab in our DFT code, with a search for lower electronic states, 4 runs (96 to 107 atoms): 53 to 667 s each on 16 vCPUs (AMD EPYC, Intel Xeon).", "a search for a fragment's poses with the learned potential PET-MAD (107 atoms): 961 s on 16 vCPUs (AMD EPYC).", "r²SCAN+rVV10 single point on a slab in our DFT code, with a search for lower electronic states, 2 runs (96 to 107 atoms): 182 to 232 s each on 16 vCPUs (AMD EPYC).", "optB88-vdW single point on a slab in our DFT code, with a search for lower electronic states, 2 runs (96 to 107 atoms): 84 to 165 s each on 16 vCPUs (Intel Xeon).", "RPBE single point on a slab in our DFT code, with a search for lower electronic states, 2 runs (96 to 107 atoms): 63 to 76 s each on 16 vCPUs (AMD EPYC, Intel Xeon).", "rev-vdW-DF2 force constants of an adsorbate by finite differences in our DFT code, 2 runs (107 atoms): 1,177 to 1,231 s each on 16 vCPUs (Intel Xeon)."]}